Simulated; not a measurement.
{"formula": "TbAgSe2", "space_group": "I4_1md", "property": "Seebeck coefficient against doping and temperature", "of": {"carriers": "electrons"}, "method": {"name": "Boltzmann equation at a constant relaxation time, on r²SCAN's bands with spin–orbit coupling", "program": "VASP 6.6.1 and BoltzTraP2 26.3.1", "known_error": "In our tests on 18 doped crystals with gaps under 1 eV in r²SCAN, it missed 76 measured coefficients by 24 μV/K in the median, and nine in ten by under 100."}, "notes": ["The bands are VASP's, with its own PAW files, since our DFT code can't give spin–orbit coupling with the PAW files that we made to hold 4f in the core. So their gap without the coupling can differ from the ground state's.", "BoltzTraP2 interpolated the bands from 142 k-points that symmetry leaves distinct, and misses further points near the edges by about 4 meV.", "Each mass is that of one parabolic band with as many electrons and the same conductivity or Seebeck coefficient. Those are of the electrons alone, and count the undoped crystal's own among them.", "The values without an axis are for grains of all orientations side by side.", "While one sign of carrier conducts, the coefficient depends on how the relaxation time changes with energy, and not on its length. The second set of values has scattering in proportion to the density of states, which in doped crystals missed measurements by more, nearly always falling short, and sometimes had the wrong sign.", "Doping only moves the Fermi level in the static crystal's bands, which is crude at 10²¹ per cm³. Phonon drag and polarons are left out, and whether the crystal can be so doped or so heated isn't calculated.", "The remaining notes are on the crystal's structure and ground state.", "Tb is calculated as trivalent, with its 4f electrons held in the core, so their moment and levels are left out. Its PAW file is pslibrary's, regenerated with an added f projector that was set by agreement with VASP.", "r²SCAN puts Cu's and Ag's filled d levels too high, so such a compound's gap is typically 0.6 to 1.1 eV too narrow, and can close."], "caution": "Some of these results are doubtful; see the notes after them.", "structure": {"cell": {"a": 5.677, "c": 12.34}, "sites": [["Ag", "4a", 0, 0, 0], ["Tb", "4a", 0, 0, 0.4642], ["Se", "4a", 0, 0, 0.2293], ["Se", "4a", 0, 0, 0.6956]], "relaxed_in": "r²SCAN", "starting_structure": "a calculated one from the Materials Project"}, "values": {"net_doping_per_cm3": [1e+18, 1e+19, 1e+20, 1e+21], "seebeck_coefficient_microvolt_per_K": {"300 K": [-303, -128, -43, -56], "600 K": [-402, -215, -110, -102], "900 K": [-486, -319, -189, -138]}, "seebeck_coefficient_with_scattering_by_density_of_states_microvolt_per_K": {"300 K": [-252, -88, 19, 22], "600 K": [-339, -152, -5, 72], "900 K": [-405, -215, -50, 62]}, "seebeck_coefficient_by_axis_microvolt_per_K": {"a": {"300 K": [-304, -129, -56, -57], "600 K": [-411, -227, -135, -106], "900 K": [-496, -345, -218, -148]}, "c": {"300 K": [-302, -126, -22, -54], "600 K": [-391, -202, -71, -86], "900 K": [-471, -282, -137, -104]}}, "conductivity_over_relaxation_time_1e18_per_ohm_m_s": {"300 K": [0.12, 1.2, 8.4, 31], "600 K": [0.11, 1.1, 7.1, 30], "900 K": [0.081, 0.75, 5.5, 29]}, "conductivity_over_relaxation_time_by_axis_1e18_per_ohm_m_s": {"a": {"300 K": [0.096, 0.93, 7.6, 38], "600 K": [0.088, 0.85, 6.5, 35], "900 K": [0.071, 0.66, 5.3, 34]}, "c": {"300 K": [0.18, 1.7, 10, 19], "600 K": [0.15, 1.5, 8.2, 20], "900 K": [0.1, 0.94, 6.0, 20]}}, "undoped_seebeck_coefficient_microvolt_per_K": {"600 K": -233, "900 K": -69}, "undoped_seebeck_coefficient_with_scattering_by_density_of_states_microvolt_per_K": {"600 K": -786, "900 K": -506}, "undoped_seebeck_coefficient_by_axis_microvolt_per_K": {"a": {"600 K": 59, "900 K": 122}, "c": {"600 K": -843, "900 K": -602}}, "undoped_conductivity_over_relaxation_time_1e18_per_ohm_m_s": {"600 K": 0.00049, "900 K": 0.019}, "undoped_conductivity_over_relaxation_time_by_axis_1e18_per_ohm_m_s": {"a": {"600 K": 0.00049, "900 K": 0.021}, "c": {"600 K": 0.00047, "900 K": 0.015}}, "undoped_carriers_of_each_sign_per_cm3": {"600 K": 3000000000000000.0, "900 K": 1.5e+17}, "fermi_level_above_the_conduction_band_bottom_eV": {"300 K": [-0.02, 0.06, 0.28, 0.45], "600 K": [-0.11, 0.03, 0.23, 0.43], "900 K": [-0.24, -0.06, 0.16, 0.4]}, "conductivity_mass_in_electron_masses": {"300 K": [0.23, 0.24, 0.33, 0.9], "600 K": [0.26, 0.27, 0.4, 0.93], "900 K": [0.36, 0.37, 0.51, 0.97]}, "seebeck_mass_in_electron_masses": {"300 K": [0.22, 0.23, 0.31, 1.9], "600 K": [0.24, 0.25, 0.44, 1.8], "900 K": [0.37, 0.4, 0.62, 1.8]}, "highest_power_factor_over_relaxation_time_1e10_W_per_m_K2_s": {"300 K": 9.9, "600 K": 31, "900 K": 56}, "doping_at_that_power_factor_per_cm3": {"300 K": 1e+21, "600 K": 1e+21, "900 K": 1e+21}, "seebeck_coefficient_at_that_power_factor_microvolt_per_K": {"300 K": -56, "600 K": -102, "900 K": -138}, "with_a_coefficient_of_at_least_100_microvolt_per_K": {"highest_power_factor_over_relaxation_time_1e10_W_per_m_K2_s": {"300 K": 2.0}, "doping_at_that_power_factor_per_cm3": {"300 K": 9e+18}, "seebeck_coefficient_at_that_power_factor_microvolt_per_K": {"300 K": -138}}, "gap_of_these_bands_eV": 0.97}, "ground_state": {"method": "r²SCAN", "program": "our DFT code", "energy_above_hull_meV_per_atom": 39, "magnetic_order_without_4f_moments": "none"}, "repeats": [{"of": "Boltzmann transport at a constant relaxation time", "report": ["It gave no result. No second program here can calculate this crystal's bands in r²SCAN with spin–orbit coupling."]}], "notes_on_the_results": {"notes": ["The undoped crystal's own electrons and holes change the coefficient by 10 μV/K or more up to 10¹⁸ per cm³ at 900 K, and the second set's often at heavier doping and lower temperature too. Those values hang on the gap, and on giving electrons and holes the same relaxation time. r²SCAN usually makes a gap too narrow. In our DFT code and without spin–orbit coupling, HSE06 gives these bands a gap of 1.43 eV.", "The bands have a gap of 0.97 eV, against a gap of 0.98 eV without spin–orbit coupling. The 4f electrons of Tb are held in the core. That leaves out their moments, which would scatter the carriers, and their levels, which may lie in the gap and trap them.", "Within 0.3 eV of their bottom, the conduction bands have minima at Γ (one valley).", "The undoped values hang on the gap, and the coefficient above all on the assumption that electrons and holes have the same relaxation time. At 600 K they hold only for a perfect crystal, since a real one's defects can outnumber so few carriers. At 600 K the coefficient can be tens of μV/K off, since the sums count no state over 18 kT from the Fermi level. At 300 K the gap is too wide for the sums to give them.", "The highest power factor is sought among the dopings of 10¹⁷ to 10²¹ per cm³ that give the coefficient the carriers' own sign, and leave the Fermi level within 0.5 eV of the gap. At 300, 600 and 900 K it is still rising at one of those limits. At 300 K its coefficient is under 100 μV/K in size, so the carriers' own conduction of heat would leave a poor thermoelectric.", "The remaining notes are on the crystal's structure and ground state.", "The crystal's relaxation moved far from the starting structure.", "The crystal lies 39 meV per atom above another structure of this formula, one built by analogy with a form of TbAgTe₂, in space group P-42_1m."]}, "run_times": {"this_property": ["VASP, r²SCAN single point, 2 runs (8 atoms): 63 s (32 k-points, light settings) and 2.4 min (147 k-points) on 4 vCPUs (AMD EPYC).", "VASP, r²SCAN single point with band energies (8 atoms, 75 k-points, bands at 42 k-points): 4.0 min on 4 vCPUs (AMD EPYC).", "VASP, r²SCAN+SOC single point with band energies, 4 runs (8 atoms, 75 k-points): from 7.4 min (bands at 3 k-points) to 21 min (bands at 82 k-points) on 16 vCPUs, summing to 56 min.", "BoltzTraP2, band interpolation and Boltzmann transport (8 atoms, 16 bands, 142 irreducible k-points): 8 s on 4 vCPUs (AMD EPYC).", "BoltzTraP2, band interpolation and search for valleys (8 atoms, 16 bands, 142 irreducible k-points): 7 s on 4 vCPUs (AMD EPYC).", "Together these used 16 vCPU-hours."]}}